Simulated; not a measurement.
{"title": "On YF₃(010), one Y atom takes 1 Me₂amd in exchange for the surface's halide", "sort": "ligand exchange", "process": "A model of a step in thermal atomic layer etching. Materials and reagents are varied systematically, so this pair needn't be a known or workable etch.", "surface": "YF₃(010). The reacting atom is one of the top Y atoms, chosen for its low coordination. It starts with 8 F as neighbours, of which no F is terminal.", "notation": "Each energy is that of its equation's right side less the left, so it's negative where energy is released. What isn't in square brackets is a gas. Me₂amd is N,N'-dimethylacetamidinate.", "series": [{"series": "On fluorides and fluorinated surfaces, a metal atom takes 1 Me₂amd in exchange for the surface's halide", "what_changes": "the surface", "here": "YF₃(010)"}, {"series": "On YF₃(010), one Y atom takes 1 of an anionic ligand in exchange for the surface's halide", "what_changes": "the ligand", "here": "Me₂amd"}, {"series": "On YF₃(010), one Y atom takes one Me₂amd after another", "what_changes": "their number", "here": 1}], "method": {"slab": "The slab was cut from the crystal, at r²SCAN+rVV10's lattice, as a stoichiometric and nonpolar one whose ending the learned potential PET-MAD chose. Both its sides were relaxed in r²SCAN+rVV10 before its lowest atoms were held. For this record DFT relaxed all but the 36 held atoms of the slab's 144 (Y₃₆F₁₀₈), in a periodic cell of 13.02 by 13.46 Å at 71° (1.66 nm²) that is 30 Å high.", "dft": "Plane-wave PAW DFT in our DFT code, with a cutoff of 570 eV (around which the plane waves fade out), the Γ point alone, Gaussian smearing of 0.02 eV and a dipole correction. Each gas is one molecule in a box, at the same cutoff. Structures were converged on r²SCAN+rVV10's own forces, to 0.03 eV/Å unless a doubt says otherwise, by our optimiser, in which a learned potential only chooses the next point. Each energy is then a single point with a search for lower electronic states, magnetic ones included. The values in HSE06-D3(BJ), rev-vdW-DF2, RPBE and ωB97M-V are such single points on r²SCAN+rVV10's structures, and not those methods' own minima or saddles. RPBE has no dispersion term, so can put a state that dispersion binds, as it does a large adsorbed molecule, far too high.", "search": "Each changed surface was searched with the potential PET-MAD-S 1.6, learned from r²SCAN without spin, with D3(BJ) added, in 144 to 480 relaxations from random starts, short hot dynamics, ligands placed anew and hops of anions. Only forms in which every ligand is whole and bonded to the reacting atom, and no other metal atom has moved by over 1.6 Å, were counted. Those counts include a deeper search, from new starts and with more moves of anions, for the surface without its Y atom and 3 F. The vacancy was also searched without the limit on moves, which gained 0.1 eV at most. Molecules' shapes and spins were searched with the learned potential OrbMol-v2. DFT relaxed the lowest one or few of each, and its own lowest is given. A lower form may exist.", "crystal": "The bulk crystal is YF₃ in the space group Pnma, relaxed in r²SCAN+rVV10, with a 4×3×5 mesh of k-points."}, "known_errors": ["This sort missed our check against the temperatures at which chlorosilanes and TiCl₄ begin to etch fluoride powders, which tests only an order. Over 17 cases, the energy of an atom's whole removal from one flat face in r²SCAN+rVV10 put 28 of 38 like pairs (74%) in the measured order, where the mark was 75% and chance gives 50%. Those cases rest on seven slabs, and no other ligand or sort of surface was tested.", "A search with twice the effort and another seed led DFT to a form of one of the changed surfaces over 0.1 eV lower in 11 of 46 repeated cases (by up to 1.33 eV). Those repeats were made without any deeper search. On halides, slabs with 1.5 to 2.1 times the atoms changed 12 cases' energies by 0.076 eV on average (2.1% of their mean size), and by at most 0.22. VASP, on the same structures and where it found the same total moments, changed 26 cases' energies by 0.035 eV on average (1.3% of their mean size), and by at most 0.18. A finer k-mesh changed 24 cases' energies by 0.007 eV on average (0.2% of their mean size), and by at most 0.08.", "With two or more ligands on the atom, one search alone can miss a far lower form. ", "Molecules and crystals passed our check of the changes between like cases, against measured or tabulated enthalpies, which include the vibrations that these energies lack. r²SCAN+rVV10's mean errors, with their shares of the enthalpies' mean size, were 0.17 eV (5%) for 19 sublimations of halides, 0.10 eV (9%) for 13 gaseous dimers and adducts, 0.31 eV (33%) for 9 gas reactions that each exchange two to four F for Cl (half of it from InF₃ alone) and 0.33 eV (35%) for 4 reactions that form gaseous acetylacetonates. In the first two groups its values mostly lie above the enthalpies. On r²SCAN+rVV10's structures the four shares were 4, 8, 50 and 52% in HSE06-D3(BJ); 11, 10, 39 and 46% in rev-vdW-DF2; 43, 42, 41 and 53% in RPBE; 4, 5, 35 and 24% in ωB97M-V.", "Energies are electronic ones, extrapolated to no smearing, with no zero-point, thermal or entropy terms and no spin–orbit coupling. They hold for this slab and coverage, and the slab's size wasn't varied for this case.", "These are differences between minima. No barrier was calculated, nor any decomposition of the ligands, and each gas is the one written molecule, though some would condense or form larger ones."], "values": [{"quantity": "energy to take up the last ligand from its acid", "definition": "[the starting surface] + H(Me₂amd) → [the surface with 1 Me₂amd on its Y atom and 1 F fewer] + HF", "eV": {"r²SCAN+rVV10": 0.67, "HSE06-D3(BJ)": 0.56, "rev-vdW-DF2": 0.73, "RPBE": 1.54, "ωB97M-V": 0.67}, "agreement": "The 4 methods with dispersion agree on the sign, and span 0.17 eV, or 25% of r²SCAN+rVV10's value. RPBE, without dispersion, has the same sign as r²SCAN+rVV10."}, {"quantity": "energy for the atom to leave with its ligands", "definition": "[the surface with 1 Me₂amd on its Y atom and 1 F fewer] → [the surface without its Y atom and 3 F] + YF₂(Me₂amd)", "eV": {"r²SCAN+rVV10": 5.89, "HSE06-D3(BJ)": 5.34, "rev-vdW-DF2": 4.88, "RPBE": 2.13, "ωB97M-V": 5.97}, "agreement": "The 4 methods with dispersion agree on the sign, and span 1.09 eV, or 19% of r²SCAN+rVV10's value. RPBE, without dispersion, has the same sign as r²SCAN+rVV10."}, {"quantity": "energy for the atom to leave as its plain halide", "definition": "[the starting surface] → [the surface without its Y atom and 3 F] + YF₃", "eV": {"r²SCAN+rVV10": 6.57, "HSE06-D3(BJ)": 5.97, "rev-vdW-DF2": 5.6, "RPBE": 3.51, "ωB97M-V": 6.66}, "agreement": "The 4 methods with dispersion agree on the sign, and span 1.06 eV, or 16% of r²SCAN+rVV10's value. RPBE, without dispersion, has the same sign as r²SCAN+rVV10."}, {"quantity": "energy of the whole removal from this site", "definition": "[the starting surface] + H(Me₂amd) → [the surface without its Y atom and 3 F] + YF₂(Me₂amd) + HF", "eV": {"r²SCAN+rVV10": 6.55, "HSE06-D3(BJ)": 5.89, "rev-vdW-DF2": 5.61, "RPBE": 3.68, "ωB97M-V": 6.64}, "agreement": "The 4 methods with dispersion agree on the sign, and span 1.03 eV, or 16% of r²SCAN+rVV10's value. RPBE, without dispersion, has the same sign as r²SCAN+rVV10."}, {"quantity": "energy of the whole removal from the bulk crystal", "definition": "[one Y atom's share of the bulk crystal] + H(Me₂amd) → YF₂(Me₂amd) + HF", "eV": {"r²SCAN+rVV10": 4.81, "HSE06-D3(BJ)": 4.42, "rev-vdW-DF2": 4.13, "RPBE": 2.78, "ωB97M-V": 4.8}, "agreement": "The 4 methods with dispersion agree on the sign, and span 0.68 eV, or 14% of r²SCAN+rVV10's value. RPBE, without dispersion, has the same sign as r²SCAN+rVV10."}], "states": {"about": "All of these are r²SCAN+rVV10's, unless a key names another method. An atom's number is its place in the cell, and a bonded neighbour is any atom within about 1.3 times the sum of the covalent radii. A slab's gap and edges are those of the whole thin slab at its k-points, surface states and underside included, so they aren't the material's own. Where a molecule has no bound empty level, its LUMO is a state of its box. The dipole is the whole cell's, and is positive where its positive end is on top. Numbers differ from state to state. Positions are those of the reacting atom, its ligands and their bonded neighbours, or of the atoms around a vacancy, with the vacuum along +z.", "each": [{"state": "the starting surface", "formula": "Y₃₆F₁₀₈", "bonded_neighbours_Å": {"Y27": "8 F at 2.22 to 2.46"}, "bonds_that_tie_it_to_the_surface_Å": {"Y27": [2.22, 2.22, 2.26, 2.27, 2.28, 2.32, 2.39, 2.46]}, "bader_charges_e": {"Y27": 2.43}, "gap_eV": {"r²SCAN+rVV10": 7.86, "HSE06-D3(BJ)": 9.2}, "band_edges_from_the_vacuum_eV": {"r²SCAN+rVV10": {"highest_filled": -9.48, "lowest_empty": -1.62}, "HSE06-D3(BJ)": {"highest_filled": -10.58, "lowest_empty": -1.39}}, "dipole_e_Å": 0.01, "positions_Å": "Y27 10.50 5.57 14.11; F57 12.57 6.51 14.15; F61 10.30 7.43 12.80; F67 8.23 6.51 14.16; F95 11.31 3.32 14.16; F101 11.38 5.33 11.98; F102 9.23 4.24 12.80; F124 10.25 7.39 15.37; F128 9.29 4.20 15.37"}, {"state": "the surface with 1 Me₂amd on its Y atom and 1 F fewer", "formula": "Y₃₆C₄H₉N₂F₁₀₇", "other_starts_relaxed_by_dft_lie_higher_by_eV": [0.0, 0.0, 0.1], "bonded_neighbours_Å": {"Y27": "F127 2.26, F101 2.26, F60 2.28, F123 2.33, F94 2.35, F100 2.36, F66 2.38, N144 2.34, H151 2.43, C145 2.83"}, "bonds_that_tie_it_to_the_surface_Å": {"Y27": [2.26, 2.26, 2.28, 2.33, 2.35, 2.36, 2.38]}, "ligands'_bonds_to_metal_atoms_Å": ["Me₂amd: N144–Y27 2.34, C145–Y27 2.83, N148–Y11 2.31"], "rise_from_its_starting_place_Å": 0.05, "bader_charges_e": {"Y27": 2.37, "N144": -1.33, "N148": -1.33, "sum over the ligands": -0.64}, "gap_eV": {"r²SCAN+rVV10": 4.18, "HSE06-D3(BJ)": 4.94}, "band_edges_from_the_vacuum_eV": {"r²SCAN+rVV10": {"highest_filled": -5.31, "lowest_empty": -1.13}, "HSE06-D3(BJ)": {"highest_filled": -5.85, "lowest_empty": -0.92}}, "dipole_e_Å": 0.46, "positions_Å": "Y11 8.98 8.80 14.17; Y27 10.49 5.49 14.16; F60 10.34 7.43 12.97; F66 8.31 6.45 14.19; F94 11.32 3.29 14.19; F100 11.35 5.32 11.97; F101 9.24 4.18 12.81; F123 12.60 6.49 14.10; F127 9.24 4.07 15.39; N144 10.50 6.73 16.14; C145 11.47 5.87 16.80; C146 9.65 7.40 16.94; C147 9.73 7.21 18.43; N148 8.77 8.22 16.40; C149 7.82 8.93 17.24; H150 12.30 6.41 17.24; H151 11.95 5.19 16.08; H152 11.02 5.21 17.55; H153 9.14 7.94 18.97; H154 9.38 6.22 18.70; H155 10.77 7.29 18.77; H156 7.21 8.25 17.84; H157 7.14 9.49 16.60; H158 8.31 9.65 17.90"}, {"state": "H(Me₂amd)", "formula": "C₄H₁₀N₂", "other_starts_relaxed_by_dft_lie_higher_by_eV": [0.05], "bonded_neighbours_Å": {"H1": "N2 1.00"}, "bader_charges_e": {"H1": 0.39, "N6": -1.24}}, {"state": "HF", "formula": "HF", "bonded_neighbours_Å": {"H1": "F2 0.92"}, "bader_charges_e": {"H1": 0.72, "F2": -0.72}}, {"state": "the surface without its Y atom and 3 F", "formula": "Y₃₅F₁₀₅", "other_starts_relaxed_by_dft_lie_higher_by_eV": [0.08, 0.15], "bonded_neighbours_Å": {"F100": "Y27 2.15, Y29 2.22", "F60": "Y11 2.14, Y12 2.28", "F99": "Y12 2.16, Y26 2.18", "F124": "Y11 2.20, Y30 2.24", "F93": "Y25 2.17, Y27 2.21", "Y27": "F100 2.15, F96 2.20, F93 2.21, F103 2.22, F107 2.28, F125 2.28, F102 2.41", "Y11": "F60 2.14, F124 2.20, F70 2.23, F121 2.24, F64 2.25, F66 2.28, F57 2.48", "F56": "Y8 2.17, Y34 2.24"}, "gap_eV": {"r²SCAN+rVV10": 7.24, "HSE06-D3(BJ)": 8.47}, "dipole_e_Å": 0.33, "positions_Å": "Y11 9.01 8.77 13.99; Y27 9.16 2.35 14.03; F56 13.67 7.05 15.16; F60 10.40 7.58 12.88; F93 11.24 2.96 14.44; F99 11.41 5.34 11.85; F100 9.31 4.11 12.81; F124 8.19 6.81 14.54"}, {"state": "YF₂(Me₂amd)", "formula": "YC₄H₉N₂F₂", "bonded_neighbours_Å": {"Y1": "F2 2.01, F3 2.01, N8 2.29, N4 2.30, C6 2.70"}, "bader_charges_e": {"Y1": 2.26, "F2": -0.79, "F3": -0.79, "N4": -1.34, "N8": -1.34}, "homo_lumo_gap_eV": {"r²SCAN+rVV10": 4.26, "HSE06-D3(BJ)": 4.84}, "positions_Å": "Y1 10.34 9.98 8.29; F2 10.35 11.84 9.03; F3 11.81 9.55 6.98; N4 8.30 8.97 7.96; C5 7.10 8.92 7.16; C6 8.48 8.16 9.00; C7 7.46 7.14 9.43; N8 9.63 8.29 9.67; C9 9.90 7.45 10.81; H10 6.95 7.95 6.68; H11 6.19 9.15 7.75; H12 7.16 9.67 6.37; H13 7.16 7.33 10.46; H14 7.90 6.14 9.41; H15 6.57 7.15 8.80; H16 10.89 7.70 11.21; H17 9.18 7.60 11.63; H18 9.91 6.38 10.56"}, {"state": "YF₃", "formula": "YF₃", "bonded_neighbours_Å": {"Y1": "F2 1.99, F4 1.99, F3 1.99"}, "bader_charges_e": {"Y1": 2.32, "F4": -0.77}}]}, "run_times": ["r²SCAN+rVV10 relaxation in our DFT code, with the learned potential PET-MAD choosing the steps, 11 runs (140 to 158 atoms): 48 to 107 s each on 16 vCPUs (AMD EPYC).", "r²SCAN+rVV10 single point in our DFT code, with a search for lower electronic states, 11 runs (140 to 158 atoms): 97 to 221 s each on 16 vCPUs (AMD EPYC).", "search for low forms with the learned potential PET-MAD and D3(BJ), 5 runs (140 to 158 atoms): 2,504 to 5,103 s each on 16 vCPUs (AMD EPYC).", "search for low forms with the learned potential PET-MAD and D3(BJ) (144 atoms): 2,673 s on 32 vCPUs (AMD EPYC).", "rev-vdW-DF2 single point in our DFT code, with a search for lower electronic states, 4 runs (140 to 158 atoms): 47 to 81 s each on 16 vCPUs (AMD EPYC).", "RPBE single point in our DFT code, with a search for lower electronic states, 4 runs (140 to 158 atoms): 35 to 62 s each on 16 vCPUs (AMD EPYC).", "HSE06-D3(BJ) single point in our DFT code, with a search for lower electronic states, 3 runs (140 to 158 atoms): 19 to 28 s each on one H200.", "ωB97M-V single point in our DFT code, with a search for lower electronic states, 3 runs (140 to 158 atoms): 54 to 59 s each on one H200.", "search for a molecule's low forms with the learned potential OrbMol-v2, 4 runs (2 to 18 atoms): 13 to 80 s each on 8 vCPUs (AMD EPYC, Intel Xeon).", "r²SCAN+rVV10 relaxation of a molecule in our DFT code, with the learned potential OrbMol-v2 choosing the steps, 5 runs (2 to 18 atoms): 12 to 123 s each on 16 vCPUs (AMD EPYC, Intel Xeon).", "r²SCAN+rVV10 single point of a molecule in our DFT code, with a search for lower electronic states, 4 runs (2 to 16 atoms): 32 to 47 s each on 8 vCPUs (AMD EPYC).", "rev-vdW-DF2 single point of a molecule in our DFT code, with a search for lower electronic states, 3 runs (2 to 16 atoms): 18 to 47 s each on 8 vCPUs (AMD EPYC).", "RPBE single point of a molecule in our DFT code, with a search for lower electronic states, 3 runs (2 to 16 atoms): 9 to 29 s each on 8 vCPUs (AMD EPYC).", "HSE06-D3(BJ) single point of a molecule in our DFT code, with a search for lower electronic states (16 atoms): 27 s on 16 vCPUs (AMD EPYC).", "ωB97M-V single point of a molecule in our DFT code, with a search for lower electronic states (16 atoms): 129 s on 16 vCPUs (AMD EPYC).", "HSE06-D3(BJ) single point of a molecule in our DFT code, with a search for lower electronic states, 2 runs (2 to 4 atoms): 19 to 25 s each on 8 vCPUs (AMD EPYC).", "ωB97M-V single point of a molecule in our DFT code, with a search for lower electronic states, 2 runs (2 to 4 atoms): 66 to 103 s each on 8 vCPUs (AMD EPYC).", "HSE06-D3(BJ) single point in our DFT code, with a search for lower electronic states (140 atoms): 21 s on one H100.", "ωB97M-V single point in our DFT code, with a search for lower electronic states (140 atoms): 56 s on one H100.", "r²SCAN+rVV10 single point of a molecule in our DFT code, with a search for lower electronic states (18 atoms): 85 s on 16 vCPUs (AMD EPYC).", "rev-vdW-DF2 single point of a molecule in our DFT code, with a search for lower electronic states (18 atoms): 38 s on 16 vCPUs (AMD EPYC).", "RPBE single point of a molecule in our DFT code, with a search for lower electronic states (18 atoms): 27 s on 16 vCPUs (AMD EPYC).", "HSE06-D3(BJ) single point of a molecule in our DFT code, with a search for lower electronic states (18 atoms): 10 s on one H100.", "ωB97M-V single point of a molecule in our DFT code, with a search for lower electronic states (18 atoms): 22 s on one H100.", "r²SCAN+rVV10 single point of the bulk crystal in our DFT code, with a search for lower electronic states (16 atoms): 11 s on 16 vCPUs (AMD EPYC).", "rev-vdW-DF2 single point of the bulk crystal in our DFT code, with a search for lower electronic states (16 atoms): 7 s on 16 vCPUs (AMD EPYC).", "RPBE single point of the bulk crystal in our DFT code, with a search for lower electronic states (16 atoms): 6 s on 16 vCPUs (AMD EPYC).", "HSE06-D3(BJ) single point of the bulk crystal in our DFT code, with a search for lower electronic states (16 atoms): 19 s on one H100.", "ωB97M-V single point of the bulk crystal in our DFT code, with a search for lower electronic states (16 atoms): 21 s on one H100."]}